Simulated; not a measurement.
{"formula": "Ag2Au3Ga", "space_group": "C2/c", "property": "orbital make-up of the electronic states", "method": {"name": "r²SCAN, with Löwdin's projections of the states", "program": "our DFT code", "known_error": "In our tests on 61 crystals, our DFT code and VASP agreed within 0.05 eV on a centre and 1 point on a share nine times in ten, but another choice of orbitals often changes a share by 10 to 60% of itself, and typically moves a centre by 0.1 eV, or by 0.3 for an early metal's d and 0.7 for a metal's p."}, "notes": ["Our DFT code projects the states on free atoms' orbitals, made orthogonal by Löwdin's method, and our own script averages over energy, so counts and shares are approximate.", "A shell's centre is the mean energy of the middle 80% of its filled states, over all its element's atoms, and its marks are the means around their 10% and 90% points. Its count includes its share of the bonds, so a formally empty shell has one too.", "Energies are from the Fermi level, and states are counted down to −12 eV, or −17 for Ga 4s and Ga 4p. A shell may have gaps between its marks, so its centre is a mean and needn't be a level. Weight in a distant band can pull a mark far out, and the centre too.", "Densities of states are of both spins, and are converged to about 5%, except beside narrow peaks and in dips. Those at the Fermi level are averaged over about 0.1 eV, so beside a steep edge they take in its tail.", "These states are calculated without spin–orbit coupling, which would split Au 5d."], "caution": "Some of these results are doubtful; see the notes after them.", "structure": {"cell": {"a": 7.269, "b": 8.043, "c": 7.283, "beta": 102.15}, "sites": [["Ag", "8f", 0.1284, 0.2383, 0.1296], ["Au", "4e", 0, 0.9107, 0.25], ["Au", "8f", 0.2252, 0.421, 0.4926], ["Ga", "4e", 0, 0.5931, 0.25]], "relaxed_in": "r²SCAN", "starting_structure": "a calculated one from the Alexandria database"}, "values": {"filled_shells": {"Ag 4d": {"electrons_per_atom": 9.8, "centre_eV": -4.63, "lower_mark_eV": -6.2, "upper_mark_eV": -3.2}, "Au 5d": {"electrons_per_atom": 9.7, "centre_eV": -4.58, "lower_mark_eV": -6.3, "upper_mark_eV": -2.9}, "Ga 4s": {"electrons_per_atom": 1.4, "centre_eV": -6.71, "lower_mark_eV": -9.3, "upper_mark_eV": -1.1}, "Ga 4p": {"electrons_per_atom": 2.5, "centre_eV": -3.92, "lower_mark_eV": -7.0, "upper_mark_eV": -0.5}}, "states_at_the_fermi_level_per_eV_per_atom": 0.28, "mean_states_per_eV_per_atom_in_ranges_from_the_fermi_level": {"−1.5 to 0 eV": 0.3, "−0.3 to 0 eV": 0.3, "0 to 0.3 eV": 0.24, "0 to 1.5 eV": 0.24}, "shares_at_the_fermi_level_percent": {"Ga 4p": 29, "Au 5d": 15, "Ga 4s": 7, "Ag 4d": 6, "the rest": 43}, "states_at_the_fermi_level_per_eV_per_atom_of_its_element": {"Ag 4d": 0.05, "Au 5d": 0.084, "Ga 4s": 0.12, "Ga 4p": 0.48}}, "ground_state": {"method": "r²SCAN", "program": "our DFT code", "energy_above_hull_meV_per_atom": 22, "magnetic_order": "none"}, "notes_on_the_results": {"notes": ["Within 1.5 eV of the Fermi level the density of states, per eV and atom and averaged over about 0.1 eV, is highest (0.32) at −0.30 eV. Within 1.5 eV of the Fermi level it is lowest (0.22) at +1.00 eV.", "The rest of the states lies in shells that aren't named, such as most elements' outer s, or in no orbital, as between the atoms. At the Fermi level it is so large that the named shells are a poor description. Most metals' empty p shells aren't projected on, so their neighbours' counts and shares take in part of that weight."]}, "run_times": {"this_property": ["Our DFT code, r²SCAN single point with density of states (12 atoms, 245 k-points, 1,521-point k-mesh for the density of states): 55 s on 16 vCPUs (AMD EPYC)."]}}